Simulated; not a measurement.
{"formula": "CH3CoNa3O7P2", "space_group": "P2_1/m", "property": "Bader charges", "method": {"name": "r²SCAN+rVV10, with Bader's analysis of the density", "program": "our DFT code", "known_error": "In our tests on over 100 crystals, our DFT code's and VASP's mean charges of an element differed by 0.01 e in the median, and by about 0.3 e at most, in perchlorates, where our DFT code's match a calculation with all the electrons."}, "notes": ["Sites are numbered by element in the order of the structure's list, and are given only where an element's atoms differ by 0.05 e or more.", "A Bader charge is not an oxidation state: in a salt it's usually smaller, and in an alloy it also counts how the atoms share the space.", "Our own script averages the atoms' charges, and gives any maximum of the density on a bond between two like atoms of a non-metal or metalloid to those atoms.", "The remaining notes are on the crystal's structure and ground state.", "Without a U, the gap in r²SCAN+rVV10 of a compound with moments on an open d shell can be several times too narrow.", "r²SCAN+rVV10 can choose the wrong magnetic order, or give one to a crystal that really has none."], "values": {"mean_charges_e": {"Na": 0.88, "Co": 1.4, "H": 0.22, "C": -1.32, "P": 3.67, "O": -1.53}, "charges_of_unlike_sites_e": {"H1": 0.56, "H2": 0.05, "O1": -1.24, "O2": -1.6, "O3": -1.61, "O4": -1.57, "O5": -1.57}, "mean_basin_volumes_Å3": {"Na": 8.8, "Co": 9.5, "H": 5.3, "C": 12.4, "P": 3.4, "O": 17.1}}, "structure": {"cell": {"a": 7.588, "b": 7.291, "c": 7.862, "beta": 117.97}, "sites": [["Na", "2e", 0.382, 0.25, 0.2731], ["Na", "4f", 0.2005, 0.002, 0.4731], ["Co", "2a", 0, 0, 0], ["H", "2e", 0.121, 0.25, 0.8796], ["H", "4f", 0.4738, 0.13, 0.9545], ["C", "2e", 0.5645, 0.25, 0.9637], ["P", "2e", 0.6032, 0.25, 0.7536], ["P", "2e", 0.7851, 0.25, 0.1979], ["O", "2e", 0.1035, 0.25, -0.0066], ["O", "2e", 0.3977, 0.25, 0.5763], ["O", "2e", 0.7068, 0.25, 0.3456], ["O", "4f", 0.095, 0.5748, 0.7827], ["O", "4f", 0.2826, 0.5733, 0.2381]], "relaxed_in": "r²SCAN+rVV10", "starting_structure": "a measured one from the Crystallography Open Database"}, "ground_state": {"method": "r²SCAN+rVV10", "program": "our DFT code", "energy_above_hull_meV_per_atom": 74, "magnetic_order": "antiferromagnetic"}, "run_times": {"this_property": ["Our DFT code, r²SCAN+rVV10 single point with Bader charges (34 atoms, 5×5×5 k-mesh, spin-polarised): 2.9 min on 16 vCPUs (AMD EPYC)."]}}